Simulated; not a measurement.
{"formula": "ZnNiF5", "space_group": "C2/c", "property": "orbital make-up of the electronic states", "method": {"name": "r²SCAN+U (U = 2.4 eV on Ni), with Löwdin's projections of the states", "program": "our DFT code", "known_error": "In our tests on eleven compounds of Cr to Ni, VASP's U, which acts on other orbitals than our DFT code's, gave the d states 1 to 9 points more of the valence edge, in one made the lowest empty state another band's, and moved the d states' centre up by up to 0.4 eV and the anion's p down by up to 0.6 in the five where those were compared, while another choice of orbitals often changes a share by 10 to 60% of itself."}, "notes": ["Our DFT code projects the states on free atoms' orbitals, made orthogonal by Löwdin's method, and our own script averages over energy, so counts and shares are approximate.", "A shell's centre is the mean energy of the middle 80% of its filled states, over all its element's atoms, and its marks are the means around their 10% and 90% points. Its count includes its share of the bonds, so a formally empty shell has one too.", "What a shell has below the lowest energy that is counted, as in the 2s bands of N, O and F, is left out, so its count can be short.", "In our tests against measurement (in arXiv:1505.05245 and arXiv:2007.11150), r²SCAN put the d states of Zn and Cd 1.6 to 3.2 eV too high.", "Energies are from the valence-band top, and states are counted down to −12 eV, or −17 for Zn 3d. A shell may have gaps between its marks, so its centre is a mean and needn't be a level. Weight in a distant band can pull a mark far out, and the centre too.", "The U lowers the filled states of the shell that it acts on and raises the empty ones, so these figures depend on its size.", "The shares of the highest filled and the lowest empty state are means over any states that are degenerate with them. Those within 0.3 eV can differ, since a flatter band nearby can outweigh that state.", "The rest of the states lies in shells that aren't named, such as most elements' outer s, or in no orbital, as between the atoms. Most metals' empty p shells aren't projected on, so their neighbours' counts and shares take in part of that weight.", "The remaining notes are on the crystal's structure and ground state.", "In our tests on five chlorides and bromides, the gap in r²SCAN with a U was up to 1.5 eV too narrow. We have tested no fluoride, whose gap may be several eV too narrow.", "r²SCAN+U can choose the wrong magnetic order, or give one to a crystal that really has none."], "caution": "The crystal's structure or ground state is in some doubt; see the notes after the results.", "structure": {"cell": {"a": 8.379, "b": 5.846, "c": 7.504, "beta": 117.64}, "sites": [["Zn", "4e", 0, 0.4667, 0.25], ["Ni", "4a", 0, 0, 0], ["F", "4e", 0, 0.123, 0.25], ["F", "8f", 0.0352, 0.2993, 0.9596], ["F", "8f", 0.239, 0.0482, 0.64]], "relaxed_in": "r²SCAN+U (U = 2.4 eV on Ni)", "starting_structure": "a calculated one from the Materials Project"}, "values": {"filled_shells": {"Zn 3d": {"electrons_per_atom": 9.9, "centre_eV": -3.14, "lower_mark_eV": -4.8, "upper_mark_eV": -1.2}, "Ni 3d": {"electrons_per_atom": 7.9, "centre_eV": -2.76, "lower_mark_eV": -5.2, "upper_mark_eV": -0.5}, "F 2p": {"electrons_per_atom": 5.7, "centre_eV": -2.49, "lower_mark_eV": -5.1, "upper_mark_eV": -0.7}}, "shares_within_0.3_eV_of_the_valence_band_top_percent": {"F 2p": 59, "Ni 3d": 29, "Zn 3d": 9, "the rest": 2}, "shares_within_0.3_eV_of_the_conduction_band_bottom_percent": {"Ni 3d": 52, "F 2p": 40, "Zn 3d": 2, "the rest": 5}, "shares_of_the_highest_filled_state_percent": {"F 2p": 60, "Ni 3d": 27, "Zn 3d": 11, "the rest": 2}, "shares_of_the_lowest_empty_state_percent": {"Ni 3d": 55, "F 2p": 36, "Zn 3d": 2, "the rest": 8}}, "ground_state": {"method": "r²SCAN+U", "program": "our DFT code", "energy_above_hull_meV_per_atom": 31, "magnetic_order": "antiferromagnetic"}, "notes_on_the_results": {"notes": ["The remaining notes are on the crystal's structure and ground state.", "The electrons with a U may settle in several states, and this is the lowest that a search found in this cell."]}, "run_times": {"this_property": ["Our DFT code, r²SCAN+U single point with density of states (28 atoms, 80 k-points, 720-point k-mesh for the density of states, spin-polarised): 3.2 min on 16 vCPUs (AMD EPYC)."]}}